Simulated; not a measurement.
{"formula": "Be3Al2Si6O18", "space_group": "P6/mcc", "property": "the elastic constants, and the bulk, shear and Young's moduli", "method": {"name": "small strains, starting from the crystal as relaxed in AM05", "program": "VASP 6.6.1", "run_in": "AM05", "as_run": ["VASP strained the relaxed crystal, in AM05."], "in_general": "The cell is strained slightly along each independent direction, its atoms are relaxed, and the elastic constants are read from the stresses, in the ground state's own method and magnetic order. The moduli are Hill's means for a dense polycrystal at 0 K. They say how a perfect crystal gives at first, and nothing of when it yields or breaks. Our DFT code, VASP or ABINIT gives the forces and stresses, and our own scripts fit the constants to them. Outside our DFT code they also relax the atoms, and they correct VASP's stress for its cutoff."}, "notes": ["VASP strained the relaxed crystal, in AM05."], "values": {"bulk_modulus_in_GPa": 174, "shear_modulus_in_GPa": 73, "Young's_modulus_in_GPa": 192}, "structure": {"cell": {"a": 9.258, "c": 9.254}, "sites": [["Be", "6f", 0.5, 0, 0.25], ["Al", "4c", "1/3", "2/3", 0.25], ["Si", "12l", 0.1156, 0.3882, 0], ["O", "12l", 0.0738, 0.7637, 0], ["O", "24m", 0.1452, 0.4991, 0.1457]], "relaxed_in": "AM05", "starting_structure": "a measured one from the Crystallography Open Database"}, "notes_on_the_results": {"notes": ["Elastic constants in GPa (atoms relaxed under strains of about 1%, x along a and y in the plane of a and b): C₁₁ = 291, C₁₂ = 125, C₁₃ = 117, C₃₃ = 270, C₄₄ = 60.6.", "A polycrystal, by Hill's mean: bulk modulus 174 GPa, shear modulus 72.8 GPa, Young's modulus 192 GPa, Poisson's ratio 0.32."]}, "run_times": {"this_calculation": ["The learned potential PET-OMat, finite-difference Hessian to precondition DFT's relaxation, 5 runs (58 atoms): 13 to 30 s each on 4 vCPUs, summing to 1.7 min.", "VASP, AM05 relaxation in a fixed cell for the elastic constants, 5 runs (58 atoms, 4×4×4 k-mesh): from 11 min to 2.2 h (both of those: 3 steps) on 32 vCPUs, summing to 5.1 h.", "Together these used 164 vCPU-hours."]}}